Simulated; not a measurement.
{"fragment": "CFO", "formula": "COF", "face": "Co(0001)", "about": "Part of a network of reactions for the thermal atomic layer deposition of Co on itself. The slab was cut from the crystal at rev-vdW-DF2's lattice (a = 2.478, c = 4.003 Å), and is 6.0 Å thick, with its lowest 50% of atoms held. It's a magnet in rev-vdW-DF2, with up to 1.7 μB on an atom, and the learned potentials that proposed its structures take no spin. In rev-vdW-DF2's tests of this slab with Cl, CO and an adatom, a finer k-mesh than the energies' moved an energy of adsorption by up to 0.02 eV (1.2%), a wider cell (where the site was the same) by 0.01 eV (0.7%), and more held layers by 0.02 eV (0.9%), where the percentages are of those energies' mean size. r²SCAN+rVV10 makes the clean slab a stronger magnet than rev-vdW-DF2 does (1.80 μB an atom against 1.67), and can stand apart on it: counted from CH₄ and H₂, it puts a C atom 0.67 eV higher, against at most 0.13 on the pure metals without spin.", "method": "Plane-wave PAW DFT. rev-vdW-DF2 made the structures and vibrations, from starts that learned potentials proposed, and r²SCAN+rVV10, optB88-vdW and RPBE are single points on those structures. optB88-vdW is close kin to rev-vdW-DF2, so their agreement shows little, and RPBE has no dispersion, so it binds large fragments too weakly. A star marks what is adsorbed. Each fragment is alone in its cell on a clean face, where a film that grows is crowded and rough. Energies are electronic, with no zero-point energy unless they say so. The slab is Co64, with its lowest 32 atoms held, in a cell of 0.85 nm² by 22.5 Å, with a dipole correction. Its k-mesh is 2×2 shifted for structures and 3×3 shifted for energies, which are extrapolated from a Gaussian smearing of 0.2 eV. Each energy had a search for lower electronic states. rev-vdW-DF2's also tested for a magnet, and the other methods have spin only where it found one. Free molecules and solids were relaxed in rev-vdW-DF2 too, in cells and meshes of their own, and each method has one cutoff for them and the slab. Atoms count as bonded within 1.22 times the sum of their covalent radii plus 0.1 Å, and hollows of different stacking aren't told apart. Wavenumbers are with the slab held still, so by the reduced mass the stretch of a bond to one of its atoms is too low, by up to about half where that atom is much the lighter.", "search": "The learned potential PET-MAD relaxed 112 starts, which were made by docking it at random sites. It then tried 64 changes to the lowest. Another learned potential relaxed 144 more starts. DFT relaxed 5 of the proposed structures.", "known_errors": ["Against 9 binding energies of H, O and small molecules on Ru, Rh and Ir, derived from measurements, the mean absolute error was 0.33 eV (29% of the mean size) in rev-vdW-DF2, 0.49 (43%) in r²SCAN+rVV10, 0.33 (29%) in optB88-vdW and 0.29 (25%) in RPBE. In rev-vdW-DF2, all of them were too strong. RPBE's error is mostly that of NH₃ and two alkanes, which it binds too weakly or not at all. In rev-vdW-DF2, 7 differences between them of over 0.2 eV (0.61 on average) were 25% off, and 100% had the right sign. So rev-vdW-DF2 missed our pass mark (0.2 eV and 25%, with differences under 50% off and 85% right in sign). Trends between faces are barely tested. No measured case had a halogen, a precursor or a large ligand, or was on Mo or a compound.", "A random 75 early fragments were searched again, about three times as hard and from another seed. In rev-vdW-DF2 that found a state over 0.1 eV lower (3% of a mean formation energy) in 6 of them, by at most 0.8 eV. The larger ones among them had had about 50 to 65 starts on PET-MAD, where later ones have 112."], "first_starts_that_became_something_else_on_PET-MAD": {"CO* + F*": 21}, "formation_energy_eV": {"reaction": "H2O(g) + CH4(g) + HF(g) → CFO* + 3.5 H2(g)", "rev-vdW-DF2": 1.78, "r²SCAN+rVV10": 2.0, "optB88-vdW": 1.69, "RPBE": 2.55, "range": "0.86 eV, 43% of their mean size (0.31 eV without RPBE)", "signs": "agree"}, "in_rev-vdW-DF2": {"bonded": "O to 1 Co; C to 1 Co", "bonds_to_the_slab_Å": {"O1–Co(s)": [2.06], "C2–Co(s)": [1.86]}, "own_bonds_Å": {"O1–C2": 1.25, "C2–F3": 1.36}, "bader_charge_e": -0.54, "bader_charges_e": {"O1": -1.11, "C2": 1.2, "F3": -0.62}, "work_function_eV": {"clean": 5.21, "with_it": 5.54}, "d_band_centre_of_the_bonded_atoms_when_clean_eV": -1.39, "moment_of_the_cell_μB": {"clean": 106.89, "with_it": 106.13}, "largest_move_of_a_slab_atom_Å": 0.09, "wavenumbers_cm-1": "36 93 131 222 308 454 681 1006 1425", "poses_and_their_eV_above_it_on_the_structures_mesh": [["O to 1 Co; C to 1 Co", 0.0], ["O to 1 Co; C to 2 Co", 0.02]], "structure_Å": "O1 0.00 0.00 2.04; C2 0.63 -1.05 1.79; F3 1.03 -1.75 2.88; Co(s) -0.28 0.56 0.08; Co(s) 0.98 -1.64 0.06"}, "run_times": ["a search for a fragment's poses with the learned potential PET-MAD (67 atoms): 792 s on 16 vCPUs (Intel Xeon).", "relaxations with a learned potential, and not DFT (67 atoms): 17 s on one shared H100.", "rev-vdW-DF2 relaxation of a slab, 6 runs (64 to 67 atoms): 82 to 316 s each on 16 vCPUs (AMD EPYC, Intel Xeon).", "rev-vdW-DF2 single point on a slab, with a search for lower electronic states, 4 runs (64 to 67 atoms): 110 to 294 s each on 16 vCPUs (AMD EPYC, Intel Xeon).", "r²SCAN+rVV10 single point on a slab, with a search for lower electronic states, 2 runs (64 to 67 atoms): 241 to 611 s each on 16 vCPUs (AMD EPYC, Intel Xeon).", "optB88-vdW single point on a slab, with a search for lower electronic states, 2 runs (64 to 67 atoms): 277 to 317 s each on 16 vCPUs (Intel Xeon).", "RPBE single point on a slab, with a search for lower electronic states, 2 runs (64 to 67 atoms): 124 to 253 s each on 16 vCPUs (AMD EPYC, Intel Xeon).", "rev-vdW-DF2 force constants of an adsorbate by finite differences in the DFT code (67 atoms): 572 s on 16 vCPUs (AMD EPYC)."]}